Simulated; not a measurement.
{"formula": "Cs2B12Br12", "space_group": "R-3", "property": "orbital make-up of the electronic states", "method": {"name": "r²SCAN+rVV10, with Löwdin's projections of the states", "program": "our DFT code", "known_error": "In our tests on 61 crystals, our DFT code and VASP agreed within 0.05 eV on a centre and 1 point on a share nine times in ten, but another choice of orbitals often changes a share by 10 to 60% of itself, and typically moves a centre by 0.1 eV, or by 0.3 for an early metal's d and 0.7 for a metal's p."}, "notes": ["Our DFT code projects the states on free atoms' orbitals, made orthogonal by Löwdin's method, and our own script averages over energy, so counts and shares are approximate.", "A shell's centre is the mean energy of the middle 80% of its filled states, over all its element's atoms, and its marks are the means around their 10% and 90% points. Its count includes its share of the bonds, so a formally empty shell has one too.", "Energies are from the valence-band top, and states are counted down to −17 eV. A shell may have gaps between its marks, so its centre is a mean and needn't be a level. Weight in a distant band can pull a mark far out, and the centre too.", "The shares of the highest filled and the lowest empty state are means over any states that are degenerate with them. Those within 0.3 eV can differ, since a flatter band nearby can outweigh that state.", "The empty d shell of Cs isn't projected on, so the other atoms' shares take in part of that weight.", "These states are calculated without spin–orbit coupling, which would split Br 4p and Cs 5p.", "The remaining notes are on the crystal's structure and ground state.", "The gap in r²SCAN+rVV10 is typically 20 to 30% too narrow, by our tests."], "caution": "Some of these results are doubtful; see the notes after them.", "structure": {"cell": {"a": 9.819, "c": 46.512}, "sites": [["Cs", "6c", 0, 0, 0.1269], ["Cs", "6c", 0, 0, 0.2874], ["B", "18f", 0.0218, 0.1142, 0.529], ["B", "18f", 0.034, 0.9163, 0.9712], ["B", "18f", 0.036, 0.1839, 0.493], ["B", "18f", 0.0549, 0.8641, 0.0069], ["Br", "18f", 0.0162, 0.745, 0.1833], ["Br", "18f", 0.0409, 0.2582, 0.6508], ["Br", "18f", 0.0436, 0.2446, 0.5622], ["Br", "18f", 0.0713, 0.8192, 0.9377]], "relaxed_in": "r²SCAN+rVV10", "starting_structure": "a calculated one from the Materials Project"}, "values": {"filled_shells": {"Cs 5p": {"electrons_per_atom": 6.0, "centre_eV": -6.83, "lower_mark_eV": -7.1, "upper_mark_eV": -6.4}, "B 2p": {"electrons_per_atom": 2.3, "centre_eV": null, "lower_mark_eV": null, "upper_mark_eV": -1.1}, "Br 4p": {"electrons_per_atom": 5.2, "centre_eV": -1.76, "lower_mark_eV": -4.4, "upper_mark_eV": -0.4}}, "shares_within_0.3_eV_of_the_valence_band_top_percent": {"Br 4p": 77, "B 2p": 20, "the rest": 2}, "shares_within_0.3_eV_of_the_conduction_band_bottom_percent": {"Br 4p": 41, "B 2p": 17, "the rest": 42}, "shares_of_the_highest_filled_state_percent": {"Br 4p": 69, "B 2p": 29, "the rest": 3}, "shares_of_the_lowest_empty_state_percent": {"Br 4p": 35, "B 2p": 17, "the rest": 48}}, "ground_state": {"method": "r²SCAN+rVV10", "program": "our DFT code", "energy_above_hull_meV_per_atom": 0, "magnetic_order": "none"}, "notes_on_the_results": {"notes": ["Part of B 2p lies far down, among the s bands, which pull its lower mark down to −13.5 eV, and can pull its centre too, which comes out at −5.61 eV, so neither is given as a value.", "The highest energy at which Cs 5p holds most of the states is −6.50 eV, with no empty range between that and the next filled states.", "The rest of the states lies in shells that aren't named, such as most elements' outer s, or in no orbital, as between the atoms. At the conduction-band bottom it is so large that the named shells are a poor description. Most metals' empty p shells aren't projected on, so their neighbours' counts and shares take in part of that weight."]}, "run_times": {"this_property": ["Our DFT code, r²SCAN+rVV10 single point with density of states (52 atoms, 3×3×3 k-mesh, 7×7×7 k-mesh for the density of states): 3.4 min on 16 vCPUs (AMD EPYC)."]}}